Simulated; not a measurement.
{"formula": "Zn2In2S5", "space_group": "R3m", "property": "relaxed structure and ground state", "method": {"name": "rev-vdW-DF2", "program": "VASP 6.6.1", "in_general": "The crystal is relaxed with density functional theory in VASP, a plane-wave PAW code, using rev-vdW-DF2, a nonlocal van der Waals functional, with spin. DFT starts from a learned potential's guess (PET-MAD or PET-OMat) where that lies near the starting structure, and from the starting structure too where the guess goes far. A few collinear magnetic orders are tried wherever a moment survives, and the relaxation keeps the starting symmetry unless such an order lowers it. All this is at 0 K, for perfectly ordered crystals, without zero-point energy, spin–orbit coupling or a Hubbard U. VASP gives the energies, forces and stresses, and our own optimiser moves the atoms and the cell, with the stress corrected for the finite cutoff."}, "values": {"volume_Å3_per_atom": 22.22, "density_g_per_cm3": 4.32, "formation_energy_eV_per_atom": -0.647, "band_gap_eV": 0.0, "magnetic_order": "none"}, "structure": {"cell": {"a": 3.887, "c": 45.843}, "sites": [["Zn", "3a", 0, 0, 0], ["Zn", "3a", 0, 0, 0.1693], ["In", "3a", 0, 0, 0.407], ["In", "3a", 0, 0, 0.5852], ["S", "3a", 0, 0, 0.0967], ["S", "3a", 0, 0, 0.2233], ["S", "3a", 0, 0, 0.3521], ["S", "3a", 0, 0, 0.4885], ["S", "3a", 0, 0, 0.951]], "relaxed_in": "rev-vdW-DF2", "starting_structure": "a calculated one from the Materials Project", "before_relaxation": {"space_group": "R3m", "cell": {"a": 3.922, "c": 46.897}, "sites": [["Zn", "3a", 0, 0, 0], ["Zn", "3a", 0, 0, 0.1711], ["In", "3a", 0, 0, 0.4051], ["In", "3a", 0, 0, 0.5868], ["S", "3a", 0, 0, 0.094], ["S", "3a", 0, 0, 0.2259], ["S", "3a", 0, 0, 0.3517], ["S", "3a", 0, 0, 0.4911], ["S", "3a", 0, 0, 0.9521]]}}, "notes_on_the_results": {"notes": ["Relaxed Zn₂In₂S₅: space group R3m, 9 atoms in the primitive cell, 22.22 Å³ per atom, 4.32 g/cm³", "Neighbours: Zn1 and Zn2 have 4 S at 2.25 to 2.48 Å [ZnS₄ tetrahedron, angles 106 to 113°]. In1 has 4 S (3 at 2.48 and 1 at 2.52 Å) [InS₄ tetrahedron, angles 103 to 115°]. In2 has 6 S (3 at 2.60 and 3 at 2.69 Å) [InS₆ octahedron, angles 85 to 97°]. S1 has 3 In at 2.48 Å. S2 and S5 have 1 Zn at 2.25 to 2.48 Å and 3 In at 2.60 to 2.69 Å. S3 has 3 Zn at 2.40 Å and 1 In at 2.52 Å. S4 has 3 Zn at 2.34 Å. The shortest Zn–Zn distance is 3.89 Å and In–In 3.89 Å.", "The strongest bonds, judged by their lengths, form layers, and the shortest contact between those is Zn–S at 3.33 Å.", "Formation energy: −0.647 eV per atom, from hcp Zn (space group P6_3/mmc), tetragonal In (space group I4/mmm) and orthorhombic S₈ (space group Fddd).", "Magnetism: no moments. No lower state came from starting with parallel spins.", "Band gap (rev-vdW-DF2): none, or under 0.05 eV, as the valence and conduction bands touch or nearly do. They are at most 0.04 eV apart, and the search goes no further. The density of states at the Fermi level, averaged over about 0.1 eV, is under 0.02 per eV per atom."]}, "run_times": {"this_calculation": ["VASP, rev-vdW-DF2 single point, 3 runs (9 atoms, light settings): from 32 s (25 k-points, spin-polarised) to 65 s (128 k-points, spin-polarised) on 16 vCPUs, summing to 2.4 min.", "The learned potential PET-OMat, finite-difference Hessian to precondition DFT's relaxation, 2 runs (9 atoms): 10 to 11 s each on 4 vCPUs (AMD EPYC).", "VASP, rev-vdW-DF2 relaxation, 2 runs (9 atoms): 2.9 min (121 k-points, 4 steps) and 3.8 min (256 k-points, 3 steps) on 16 vCPUs.", "VASP, rev-vdW-DF2 single point with band energies (9 atoms, 256 k-points, bands at 320 k-points): 5.6 min on 16 vCPUs (Intel Xeon).", "Together these used 3.9 vCPU-hours."]}}